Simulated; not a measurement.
{"formula": "AgAuIn2O4", "space_group": "P-6m2", "property": "Seebeck coefficient against doping and temperature", "of": {"carriers": "holes"}, "method": {"name": "Boltzmann equation at a constant relaxation time, on HSE06's bands with spin–orbit coupling, as our own script fitted them to its levels and r²SCAN's", "program": "The DFT code and BoltzTraP2 26.3.1", "known_error": "In our tests on five undoped semimetals at 300 K, it had the wrong sign in two, and missed the measured coefficients by 8 to 79 μV/K, while it gave another, Fe₂VAl, a false gap of about 1 eV. In later tests with the DFT code on ScAs and WSi₂, whose bands overlap by over 1 eV, it had the right signs, and missed their small coefficients by up to 7 μV/K. Our only test on a doped crystal whose bands overlap by over 0.1 eV in r²SCAN was Cu₃SbSe₄, which is really a semiconductor, and there it missed measured coefficients by up to 370 μV/K."}, "notes": ["BoltzTraP2 interpolated the bands from 251 k-points that symmetry leaves distinct, and misses further points near the edges by about 1 meV.", "Each mass is that of one parabolic band with as many holes and the same conductivity or Seebeck coefficient. Those are of the holes alone, and count the undoped crystal's own among them.", "While one sign of carrier conducts, the coefficient depends on how the relaxation time changes with energy, and not on its length. The second set of values has scattering in proportion to the density of states, which in doped crystals missed measurements by more, nearly always falling short, and sometimes had the wrong sign.", "The highest power factor is sought among the dopings of 10¹⁷ to 10²¹ per cm³ that give the coefficient the carriers' own sign, and leave the Fermi level within 0.5 eV of the gap.", "Doping only moves the Fermi level in the static crystal's bands, which is crude at 10²¹ per cm³. Phonon drag and polarons are left out, and whether the crystal can be so doped or so heated isn't calculated.", "The remaining notes are on the crystal's structure and ground state.", "r²SCAN puts Cu's and Ag's filled d levels too high, so such a compound's gap is typically 0.8 to 1.5 eV too narrow, and can close."], "caution": "Some of these results are doubtful; see the notes after them.", "values": {"net_doping_per_cm3": [1e+18, 1e+19, 1e+20, 1e+21], "seebeck_coefficient_microvolt_per_K": {"300 K": [677, 478, 282, 103], "600 K": [431, 538, 346, 150], "900 K": [-45, 283, 368, 173]}, "seebeck_coefficient_with_scattering_by_density_of_states_microvolt_per_K": {"300 K": [644, 446, 252, 107], "600 K": [-445, 418, 361, 185], "900 K": [-319, -302, 307, 215]}, "seebeck_coefficient_by_axis_microvolt_per_K": {"a": {"300 K": [677, 479, 282, 103], "600 K": [523, 540, 346, 150], "900 K": [60, 362, 370, 173]}, "c": {"300 K": [630, 432, 240, 63], "600 K": [-607, -124, 275, 74], "900 K": [-386, -450, -286, 71]}}, "conductivity_over_relaxation_time_1e18_per_ohm_m_s": {"300 K": [0.039, 0.39, 3.8, 31], "600 K": [0.045, 0.31, 3.0, 27], "900 K": [0.41, 0.44, 2.8, 26]}, "conductivity_over_relaxation_time_by_axis_1e18_per_ohm_m_s": {"a": {"300 K": [0.058, 0.58, 5.7, 46], "600 K": [0.062, 0.46, 4.6, 41], "900 K": [0.47, 0.6, 4.1, 39]}, "c": {"300 K": [0.00027, 0.0026, 0.024, 0.15], "600 K": [0.011, 0.0027, 0.014, 0.094], "900 K": [0.29, 0.13, 0.024, 0.066]}}, "undoped_seebeck_coefficient_microvolt_per_K": {"600 K": -122, "900 K": -84}, "undoped_seebeck_coefficient_with_scattering_by_density_of_states_microvolt_per_K": {"600 K": -471, "900 K": -315}, "undoped_seebeck_coefficient_by_axis_microvolt_per_K": {"a": {"600 K": 18, "900 K": 15}, "c": {"600 K": -534, "900 K": -377}}, "undoped_conductivity_over_relaxation_time_1e18_per_ohm_m_s": {"600 K": 0.04, "900 K": 0.43}, "undoped_conductivity_over_relaxation_time_by_axis_1e18_per_ohm_m_s": {"a": {"600 K": 0.045, "900 K": 0.48}, "c": {"600 K": 0.031, "900 K": 0.32}}, "undoped_carriers_of_each_sign_per_cm3": {"600 K": 4e+17, "900 K": 4.5e+18}, "fermi_level_below_the_valence_band_top_eV": {"300 K": [-0.15, -0.09, -0.03, 0.06], "600 K": [-0.34, -0.23, -0.1, 0.04], "900 K": [-0.43, -0.36, -0.19, 0.01]}, "conductivity_mass_in_electron_masses": {"300 K": [0.73, 0.73, 0.74, 0.91], "600 K": [0.92, 0.92, 0.93, 1.0], "900 K": [1.0, 1.0, 1.0, 1.1]}, "seebeck_mass_in_electron_masses": {"300 K": [4.1, 4.1, 4.1, 3.7], "600 K": [3.4, 3.4, 3.4, 3.1], "900 K": [2.8, 2.8, 2.8, 2.5]}, "highest_power_factor_over_relaxation_time_1e10_W_per_m_K2_s": {"300 K": 40, "600 K": 64, "900 K": 78}, "doping_at_that_power_factor_per_cm3": {"300 K": 4e+20, "600 K": 7e+20, "900 K": 9e+20}, "seebeck_coefficient_at_that_power_factor_microvolt_per_K": {"300 K": 170, "600 K": 182, "900 K": 187}, "gap_of_these_bands_eV": 0.59}, "structure": {"cell": {"a": 3.301, "c": 12.506}, "sites": [["Ag", "1a", 0, 0, 0], ["Au", "1d", "1/3", "2/3", 0.5], ["In", "2i", "2/3", "1/3", 0.2519], ["O", "2g", 0, 0, 0.1667], ["O", "2h", "1/3", "2/3", 0.336]], "relaxed_in": "r²SCAN", "starting_structure": "a calculated one from the Open Quantum Materials Database"}, "ground_state": {"method": "r²SCAN", "program": "dft", "energy_above_hull_meV_per_atom": 19, "magnetic_order": "none"}, "notes_on_the_results": {"notes": ["The bands are r²SCAN's, corrected by a fit to HSE06's own levels at 41 k-points. Near the edges the fit misses a point that is left out of it by about 2 meV, on average.", "The bands have a gap of 0.59 eV, against an overlap of 0.10 eV in r²SCAN with spin–orbit coupling. HSE06 was made self-consistent on a thin k-mesh, which can widen a narrow gap by about 0.05 eV.", "Within 0.3 eV of their top, the valence bands have maxima at L (3 valleys). Valleys with a barrier of under 15 meV between them count as one.", "If the real crystal has a gap, even HSE06 may leave it too narrow or closed, since the structure was relaxed without one, which can move the bonds that set it.", "The undoped crystal's own electrons and holes change the coefficient by 10 μV/K or more up to 10¹⁸ per cm³ at 600 K and up to 10¹⁹ at 900 K, and the second set's often at heavier doping and lower temperature too. Those values, of which some even have their sign reversed, hang on the gap, and on giving electrons and holes the same relaxation time.", "The undoped values hang on the gap, and the coefficient above all on the assumption that electrons and holes have the same relaxation time. At 300 K the gap is too wide for the sums to give them.", "The values without an axis are for grains of all orientations side by side. It can conduct under 5% as well along c as it does at best, so the coefficient there is of little use, and a few carriers of the other sign can set it.", "The remaining notes are on the crystal's structure and ground state.", "Spin–orbit coupling takes the ground state's density of states at the Fermi level from 0.02 to 0.11 per eV per atom."]}, "run_times": {"this_property": ["r²SCAN+SOC single point with band energies, 5 runs (8 atoms, 588 k-points): from 15 s (bands at 10 k-points) to 46 s (bands at 119 k-points) on 16 vCPUs (Intel Xeon), summing to 2.7 min.", "Gaussian-process model of a hybrid's correction to the bands, 3 runs: 1 to 2 s each on 4 vCPUs (AMD EPYC), summing to 5 s.", "HSE06+SOC single point with band energies, 2 runs (8 atoms, 50 k-points, light settings): 2.5 min (bands at 18 k-points) and 2.6 min (bands at 13 k-points) on 16 vCPUs (Intel Xeon).", "BoltzTraP2, band interpolation and Boltzmann transport (8 atoms, 6 bands, 251 irreducible k-points): 6 s on 4 vCPUs (AMD EPYC).", "BoltzTraP2, band interpolation and search for valleys (8 atoms, 6 bands, 251 irreducible k-points): 4 s on 4 vCPUs (AMD EPYC).", "Together these used 2.1 vCPU-hours."]}}